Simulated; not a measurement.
{"formula": "SrCaS2", "space_group": "P4/mmm", "property": "refractive index and optical absorption", "method": {"name": "r²SCAN+rVV10 by independent particles, moved to HSE06's gap, without excitons, local fields, phonons or spin–orbit coupling", "program": "dft", "known_error": "In our tests on 54 crystals with direct gaps over 1.2 eV, it missed the refractive index measured below the gap by 3% on average, while Abbe numbers were about a quarter too high, and absorption near the edge was often only half the measured."}, "notes": ["The onsets share the error of HSE06's gap. In our tests on 150 semiconductors to which it gave 1 to 4 eV, HSE06 missed the measured gap by 0.3 eV on average, and was up to about 1 eV too narrow in ionic ones.", "The remaining notes are on the crystal's structure and ground state.", "The gap in r²SCAN+rVV10 is typically 20 to 30% too narrow, by our tests."], "caution": "The crystal's structure or ground state is in some doubt; see the notes after the results.", "structure": {"cell": {"a": 4.144, "c": 5.858}, "sites": [["Sr", "1a", 0, 0, 0], ["Ca", "1d", 0.5, 0.5, 0.5], ["S", "1b", 0, 0, 0.5], ["S", "1c", 0.5, 0.5, 0]], "relaxed_in": "r²SCAN+rVV10", "starting_structure": "a calculated one from the Materials Project"}, "values": {"refractive_index_at_long_wavelengths": 2.11, "electronic_permittivity": 4.44, "refractive_index_at_589_nm": 2.19, "birefringence_at_long_wavelengths": 0.001, "birefringence_at_589_nm": 0.001, "abbe_number": 19, "onset_of_direct_absorption_at_1_per_μm_eV": 3.91, "onset_above_band_gap_eV": 0.5, "onset_of_direct_absorption_at_10_per_μm_eV": 4.18, "direct_absorption_at_589_nm_per_μm": 0, "efficiency_of_an_ideal_solar_cell_0.5_μm_thick_by_direct_absorption_percent": 0.2}, "ground_state": {"method": "r²SCAN+rVV10", "program": "dft", "energy_above_hull_meV_per_atom": 32, "magnetic_order": "none"}, "notes_on_the_results": {"notes": ["Every transition is moved up by 0.63 eV, which makes the least direct gap 3.41 eV, as in HSE06. That is also its band gap.", "The transition across r²SCAN+rVV10's least direct gap, at Γ, is weak: its Kane energy 2|p|²/m is 0.10 eV, as a mean over polarisations (0.15 across c and 0.00 along c). That is summed over the 3 transitions within about 0.03 eV of the lowest. The first transition at that point whose mean Kane energy is 1 eV or more lies 0.67 eV higher.", "Direct absorption that is under 1 per μm, but can still matter in a thick piece, begins at the least direct gap of 3.41 eV.", "Some polarisation reaches 1 per μm at 3.88 eV, and at 3.98 eV all of them do, a spread of 0.10 eV. By axis, it is first reached at 3.88 eV across c and 3.98 eV along c.", "Up to 10 eV, the mean ε₂, smoothed by 0.1 eV, has peaks of 6.5 at 7.8 eV and 6.4 at 8.6 eV.", "The remaining notes are on the crystal's structure and ground state.", "Another structure of this formula, one from Alexandria in space group R-3m, lies 20 meV per atom below the crystal."]}, "run_times": {"this_property": ["HSE06 single point with band energies (4 atoms, 108 k-points, bands at 2 k-points): 10 s on 16 vCPUs (Intel Xeon).", "r²SCAN+rVV10 single point with independent-particle optics (4 atoms, 150 k-points, 75-point k-mesh for the optics, 46 bands, k·p interpolation between the k-points): 33 s on 4 vCPUs (AMD EPYC).", "r²SCAN+rVV10 single point with independent-particle optics (4 atoms, 150 k-points, 1 k-point for the optics, 19 empty bands): 8 s on 4 vCPUs (AMD EPYC).", "Together these used 5.4 vCPU-minutes."]}}